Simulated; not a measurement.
{"formula": "Fe2Ni3Ir", "space_group": "P2_1/m", "property": "orbital make-up of the electronic states", "method": {"name": "r²SCAN, with Löwdin's projections of the states", "program": "our DFT code", "known_error": "In our tests on 61 crystals, our DFT code and VASP agreed within 0.05 eV on a centre and 1 point on a share nine times in ten, but another choice of orbitals often changes a share by 10 to 60% of itself, and typically moves a centre by 0.1 eV, or by 0.3 for an early metal's d and 0.7 for a metal's p."}, "notes": ["Our DFT code projects the states on free atoms' orbitals, made orthogonal by Löwdin's method, and our own script averages over energy, so counts and shares are approximate.", "A shell's centre is the mean energy of the middle 80% of its filled states, over all its element's atoms, and its marks are the means around their 10% and 90% points. Its count includes its share of the bonds, so a formally empty shell has one too.", "Energies are from the Fermi level, and states are counted down to −12 eV. A shell may have gaps between its marks, so its centre is a mean and needn't be a level. Weight in a distant band can pull a mark far out, and the centre too.", "Densities of states are of both spins, and are converged to about 5%, except beside narrow peaks and in dips. Those at the Fermi level are averaged over about 0.1 eV, so beside a steep edge they take in its tail.", "The rest of the states lies in shells that aren't named, such as most elements' outer s, or in no orbital, as between the atoms. Most metals' empty p shells aren't projected on, so their neighbours' counts and shares take in part of that weight.", "These states are calculated without spin–orbit coupling, which would split Ir 5d.", "The remaining notes are on the crystal's structure and ground state.", "r²SCAN puts the magnetic metals Cr, Fe and Co too low in energy beside many of their compounds, so one that has been made can seem unstable, most of all where that element is among its competing phases.", "The magnetic orders were compared without spin–orbit coupling, which is strong on Ir, and can change which is lowest.", "r²SCAN can give a metal moments that are too large, or that the real one lacks, and can choose the wrong order."], "values": {"filled_shells": {"Fe 3d": {"electrons_per_atom": 6.6, "centre_eV": -3.45, "lower_mark_eV": -5.4, "upper_mark_eV": -1.1}, "Ni 3d": {"electrons_per_atom": 8.8, "centre_eV": -2.33, "lower_mark_eV": -4.4, "upper_mark_eV": -0.9}, "Ir 5d": {"electrons_per_atom": 8.2, "centre_eV": -3.36, "lower_mark_eV": -5.6, "upper_mark_eV": -0.8}}, "states_at_the_fermi_level_per_eV_per_atom": 0.48, "mean_states_per_eV_per_atom_in_ranges_from_the_fermi_level": {"−1.5 to 0 eV": 1.31, "−0.3 to 0 eV": 0.56, "0 to 0.3 eV": 0.6, "0 to 1.5 eV": 0.86}, "shares_at_the_fermi_level_percent": {"Ni 3d": 43, "Fe 3d": 29, "Ir 5d": 13, "the rest": 15}, "states_at_the_fermi_level_per_eV_per_atom_of_its_element": {"Fe 3d": 0.42, "Ni 3d": 0.41, "Ir 5d": 0.37}}, "structure": {"cell": {"a": 5.121, "b": 3.645, "c": 7.586, "beta": 91.53}, "sites": [["Fe", "2e", 0.13, 0.25, 0.0875], ["Fe", "2e", 0.6504, 0.25, 0.4118], ["Ni", "2e", 0.114, 0.25, 0.7542], ["Ni", "2e", 0.123, 0.25, 0.4196], ["Ni", "2e", 0.6356, 0.25, 0.0815], ["Ir", "2e", 0.6126, 0.25, 0.7456]], "relaxed_in": "r²SCAN", "starting_structure": "a calculated one from the Alexandria database"}, "ground_state": {"method": "r²SCAN", "program": "our DFT code", "energy_above_hull_meV_per_atom": 42, "magnetic_order": "ferromagnetic"}, "notes_on_the_results": {"notes": ["Within 1.5 eV of the Fermi level the density of states, per eV and atom and averaged over about 0.1 eV, is highest (2.07) at the lower end of that range. Within 1.5 eV of the Fermi level it is lowest (0.48) at the Fermi level."]}, "run_times": {"this_property": ["Our DFT code, r²SCAN single point with density of states (12 atoms, 350 k-points, 2,106-point k-mesh for the density of states, spin-polarised): 2.3 min on 16 vCPUs (AMD EPYC)."]}}